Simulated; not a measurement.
{"formula": "Ba2SrTaO6", "space_group": "C2/m", "property": "band gap", "method": {"name": "HSE06, without phonons or spin–orbit coupling", "program": "dft", "known_error": "We have no test on such magnets, and in our tests on 44 magnetic insulators of 3d metals HSE06 missed the measured gap by 0.7 eV on average."}, "notes": ["The least direct gap is taken within one spin.", "HSE06 with spin–orbit coupling isn't set up here for magnets.", "Spin–orbit coupling, which is left out, may change this gap.", "Coordinates of k are in the reciprocal axes of the conventional cell.", "The remaining notes are on the crystal's structure and ground state.", "r²SCAN can give a metal moments that are too large, or that the real one lacks, and can choose the wrong order."], "caution": "The crystal's structure or ground state is in some doubt; see the notes after the results.", "structure": {"cell": {"a": 10.536, "b": 6.101, "c": 6.205, "beta": 124.66}, "sites": [["Ba", "4i", 0.2458, 0, 0.7349], ["Sr", "2a", 0, 0, 0], ["Ta", "2d", 0, 0.5, 0.5], ["O", "4i", 0.2792, 0, 0.1965], ["O", "8j", 0.0478, 0.2709, 0.3276]], "relaxed_in": "r²SCAN", "starting_structure": "a calculated one from the Alexandria database"}, "values": {"band_gap_eV": 0.3, "gap_type": "indirect", "valence_top_at": "Γ", "conduction_bottom_at": "zone-boundary point k = (1, 0, 0)", "least_direct_gap_eV": 0.39, "least_direct_gap_at": "zone-boundary point k = (1, 0, 0)", "band_gap_with_spin_orbit_eV": null, "sizes_of_the_largest_moments_within_atomic_spheres_μB": {"O": 0.27}}, "ground_state": {"method": "r²SCAN", "program": "dft", "energy_above_hull_meV_per_atom": 79, "band_gap_eV": 0.0, "band_gap_with_spin_orbit_eV": 0.0, "magnetic_order": "ferromagnetic", "kind_of_order_is_decided_in_this_method": false}, "notes_on_the_results": {"notes": ["Both edges belong to the minority spin.", "The remaining notes are on the crystal's structure and ground state.", "The magnetic order is undecided, since the lowest states are too close to rank with confidence.", "The crystal's carriers and moments are those of holes in its anions' p bands. A functional without exact exchange spreads such holes too far, and so can a hybrid on the same symmetric structure. A real crystal would probably trap them, on single anions or in bonds between two, and not be a magnetic metal."]}, "run_times": {"this_property": ["HSE06 single point with band energies, 2 runs (10 atoms, 105 k-points, spin-polarised): 26 s (bands at 5 k-points) and 46 s (bands at 16 k-points) on 16 vCPUs (AMD EPYC).", "PBEsol+U single point (10 atoms, 16 k-points, spin-polarised): 9 s on 4 vCPUs (AMD EPYC).", "HSE06 single point (10 atoms, 105 k-points, spin-polarised): 26 s on 16 vCPUs (AMD EPYC).", "Together these used 27 vCPU-minutes."]}}